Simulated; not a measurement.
{"formula": "Hf2Pd2AlSb", "space_group": "I-42d", "property": "large polarons", "method": {"name": "r²SCAN, by Fröhlich's model and Feynman's solution of it, from the band masses, the Born charges and the vibrations at Γ", "program": "dft", "known_error": "In our tests on six simple semiconductors and halides, the electrons' coupling lay within 20% of the value that follows from measurements in five (listed by Devreese, arXiv:cond-mat/0004497) and was half of it in CuCl (whose measured phonon we took from memory), and holes, edges of d or f bands and compounds of Pb, Bi or Po weren't tested."}, "notes": ["Spin–orbit coupling is left out. Where an edge is made of the levels of Hf or Sb, other than s levels, it can change that carrier's mass severalfold, and the other values change with the mass.", "Masses are in electron masses, at the polar phonons' energy from each band edge, and α is the Fröhlich coupling. The model leaves out short-range forces, which can trap a carrier whatever its α.", "Here k is in the reciprocal vectors of the cell that is given.", "The remaining notes are on the crystal's structure and ground state.", "In an intermetallic compound, boride, carbide or silicide of a transition metal, the gap in r²SCAN can be too wide as well as too narrow."], "caution": "Some of these results are doubtful; see the notes after them.", "values": {"electron_frohlich_coupling": 0.187, "electron_polaron_binding_meV": 4.7, "electron_polaron_mass_m_e": 0.56, "hole_frohlich_coupling": 0.27, "hole_polaron_binding_meV": 6.8, "hole_polaron_mass_m_e": 0.9, "mean_longitudinal_polar_phonon_meV": 25}, "structure": {"cell": {"a": 6.245, "c": 12.492}, "sites": [["Hf", "8c", 0, 0, 0.2449], ["Pd", "8d", 0.2425, 0.25, 0.125], ["Al", "4a", 0, 0, 0], ["Sb", "4b", 0, 0, 0.5]], "relaxed_in": "r²SCAN", "starting_structure": "a calculated one from the Open Quantum Materials Database"}, "ground_state": {"method": "r²SCAN", "program": "dft", "energy_above_hull_meV_per_atom": 0, "magnetic_order": "none"}, "notes_on_the_results": {"notes": ["ε∞ is 17.99 and ε₀ is 22.2, and 1/ε∞ − 1/ε₀, as a mean over directions, is 0.0105. The longitudinal polar modes that screen most lie between 21 and 34 meV.", "Electrons, at Γ: the conductivity mass is 0.54, and α uses ⟨√m⟩² = 0.58. Summed over the polar modes, α is 0.19, and with a mean phonon of 25 meV the length √(ħ/2mω) is 16.2 Å. The polaron is bound by 4.7 meV, and its mass is 0.56. By direction and band, the masses run from about 0.41 to 1.3 or more, so one mass stands for them only roughly. Another valley at a point near k = (0.11, 0, 1), 0.07 eV further from the gap, is left out.", "Holes, at a point near k = (0.09, 0.09, 0): the conductivity mass is 0.83, and α uses ⟨√m⟩² = 1.2. Summed over the polar modes, α is 0.27, and with a mean phonon of 25 meV the length √(ħ/2mω) is 11.2 Å. The polaron is bound by 6.8 meV, and its mass is 0.90. With the band's anisotropy, the coupling is taken to add to the polaron's mass as α = 0.46 would in a round band. By direction and band, the masses run from about 0.31 to 6.6 or more, so one mass stands for them only roughly.", "With so narrow a calculated gap, ε∞ and a light band's mass can be far off, and the polarons' values with them."]}, "run_times": {"this_property": ["r²SCAN DFPT Γ-point phonons, permittivity and Born charges with their ground state (12 atoms, 147 k-points, further k-points of its own for the field's response): 4.9 min on 16 vCPUs (Intel Xeon).", "r²SCAN single point with band energies, 6 runs (12 atoms, 5×5×5 k-mesh): from 25 s (bands at 1 k-point) to 68 s (bands at 49 k-points) on 4 vCPUs (Intel Xeon), summing to 3.7 min.", "r²SCAN single point with band energies (12 atoms, 5×5×5 k-mesh, bands at 92 k-points): 28 s on 16 vCPUs (Intel Xeon).", "Together these used 1.7 vCPU-hours."]}}